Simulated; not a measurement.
{"formula": "LaSc2Pd9", "space_group": "P4/mmm", "property": "orbital make-up of the electronic states", "method": {"name": "r²SCAN, with Löwdin's projections of the states", "program": "our DFT code", "known_error": "In our tests on 61 crystals, our DFT code and VASP agreed within 0.05 eV on a centre and 1 point on a share nine times in ten, but another choice of orbitals often changes a share by 10 to 60% of itself, and typically moves a centre by 0.1 eV, or by 0.3 for an early metal's d and 0.7 for a metal's p."}, "notes": ["Our DFT code projects the states on free atoms' orbitals, made orthogonal by Löwdin's method, and our own script averages over energy, so counts and shares are approximate.", "A shell's centre is the mean energy of the middle 80% of its filled states, over all its element's atoms, and its marks are the means around their 10% and 90% points. Its count includes its share of the bonds, so a formally empty shell has one too.", "Energies are from the Fermi level, and states are counted down to −12 eV, or −17 for La 5d and Sc 3d. A shell may have gaps between its marks, so its centre is a mean and needn't be a level. Weight in a distant band can pull a mark far out, and the centre too.", "Densities of states are of both spins, and are converged to about 5%, except beside narrow peaks and in dips. Those at the Fermi level are averaged over about 0.1 eV, so beside a steep edge they take in its tail.", "The rest of the states lies in shells that aren't named, such as most elements' outer s, or in no orbital, as between the atoms. Most metals' empty p shells aren't projected on, so their neighbours' counts and shares take in part of that weight.", "The d shells of La and Sc are wide enough to take in part of the neighbours' states, so their weight in the filled states and at the Fermi level can be too high.", "The f shell of La is empty in the free atom, so its count is mixed in from other states, and its weight in the filled states and at the Fermi level depends much on the projection."], "structure": {"cell": {"a": 4.068, "c": 12.06}, "sites": [["La", "1a", 0, 0, 0], ["Sc", "2g", 0, 0, 0.3412], ["Pd", "1c", 0.5, 0.5, 0], ["Pd", "2e", 0, 0.5, 0.5], ["Pd", "2h", 0.5, 0.5, 0.3391], ["Pd", "4i", 0, 0.5, 0.1808]], "relaxed_in": "r²SCAN", "starting_structure": "a calculated one from the Alexandria database"}, "values": {"filled_shells": {"La 5d": {"electrons_per_atom": 2.2, "centre_eV": -2.96, "lower_mark_eV": -4.6, "upper_mark_eV": -0.6}, "La 4f": {"electrons_per_atom": 0.3, "centre_eV": -2.47, "lower_mark_eV": -4.0, "upper_mark_eV": -1.0}, "Sc 3d": {"electrons_per_atom": 1.7, "centre_eV": -2.57, "lower_mark_eV": -4.4, "upper_mark_eV": -0.5}, "Pd 4d": {"electrons_per_atom": 9.3, "centre_eV": -2.66, "lower_mark_eV": -4.2, "upper_mark_eV": -1.0}}, "states_at_the_fermi_level_per_eV_per_atom": 0.41, "mean_states_per_eV_per_atom_in_ranges_from_the_fermi_level": {"−1.5 to 0 eV": 1.03, "−0.3 to 0 eV": 0.73, "0 to 0.3 eV": 0.25, "0 to 1.5 eV": 0.15}, "shares_at_the_fermi_level_percent": {"Pd 4d": 46, "Sc 3d": 13, "La 5d": 9, "La 4f": 1, "the rest": 31}, "states_at_the_fermi_level_per_eV_per_atom_of_its_element": {"La 5d": 0.46, "La 4f": 0.031, "Sc 3d": 0.33, "Pd 4d": 0.25}}, "ground_state": {"method": "r²SCAN", "program": "our DFT code", "energy_above_hull_meV_per_atom": 11, "magnetic_order": "none"}, "notes_on_the_results": {"notes": ["Within 1.5 eV of the Fermi level the density of states, per eV and atom and averaged over about 0.1 eV, is highest (2.11) at the lower end of that range. Within 1.5 eV of the Fermi level it is lowest (0.055) at +1.45 eV."]}, "run_times": {"this_property": ["Our DFT code, r²SCAN single point with density of states (12 atoms, 243 k-points, 1,536-point k-mesh for the density of states): 29 s on 16 vCPUs (AMD EPYC)."]}}